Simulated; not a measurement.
{"formula": "LiThNS", "space_group": "P4/nmm", "property": "relaxed structure and formation energy", "method": {"name": "r²SCAN", "program": "our DFT code", "known_error": "On compounds other than oxides and halides in our tests, it missed measured formation enthalpies by 0.06 eV per atom and volumes by 1.6% on average. Its competing phases and elements may have used any of our builds. Put on one zero, their energies agreed within 0.13 meV per atom in nine of ten, but about one magnetic run in fifty ended in another state."}, "notes": ["A learned potential took the relaxation's first steps, and DFT finished it. No distortion of lower symmetry was looked for, except any that an order of spins or orbitals brings, so the crystal may be unstable against one.", "The values with spin–orbit coupling rest on a further run, with no atom moved. All the others leave it out. In our tests on ThN and ThTe, the coupling raised the formation energy by 0.01 eV per atom in our DFT code, but by 0.06 and 0.03 in VASP.", "The hull is built from a list of measured and predicted phases of these elements, in the same method. Most of those were relaxed by a learned potential and then loosely by DFT, which in a few left the potential's cell as it was.", "In our tests the cohesive energies of Th to Cm missed by up to 1 eV per atom.", "The formation energy is relative to bcc Li, fcc Th, N₂ molecules and orthorhombic S₈.", "Our list of phases has no other structure of this formula, so none was compared.", "Thorium has no stable isotope, so this crystal is radioactive.", "The gap in r²SCAN is typically 20 to 30% too narrow, by our tests."], "structure": {"origin_choice": 2, "cell": {"a": 4.009, "c": 8.775}, "sites": [["Li", "2a", 0.75, 0.25, 0], ["Th", "2c", 0.25, 0.25, 0.3657], ["N", "2b", 0.75, 0.25, 0.5], ["S", "2c", 0.25, 0.25, 0.8393]], "relaxed_in": "r²SCAN", "before_relaxation": {"source": "a calculated one from the Alexandria database", "space_group": "P4/nmm", "origin_choice": 2, "cell": {"a": 4.015, "c": 8.789}, "sites": [["Li", "2a", 0.75, 0.25, 0], ["Th", "2c", 0.25, 0.25, 0.3656], ["N", "2b", 0.75, 0.25, 0.5], ["S", "2c", 0.25, 0.25, 0.8381]]}}, "values": {"formation_energy_eV_per_atom": -1.953, "energy_above_hull_meV_per_atom": 34, "cohesive_energy_eV_per_atom": 5.77, "band_gap_eV": 2.69, "gap_is_direct": false, "least_direct_gap_eV": 2.89, "density_g_per_cm3": 6.71, "volume_Å3_per_atom": 17.63, "magnetic_order": "none", "formation_energy_with_spin_orbit_eV_per_atom": -1.95, "band_gap_with_spin_orbit_eV": 2.64, "least_direct_gap_with_spin_orbit_eV": 2.79, "dimensions_of_bonding": 3, "is_polar": false, "nearest_neighbours_Å": {"Th–N": 2.33, "Li–S": 2.45}, "neighbours": {"Li": "4 S at 2.45 Å [LiS₄ tetrahedron]", "Th": "4 N at 2.33 Å and 4 S at 3.36 Å", "N": "4 Th at 2.33 Å", "S": "4 Li at 2.45 Å and 4 Th at 3.36 Å"}, "shortest_distances_of_other_pairs_Å": {"Li–Li": 2.84, "Th–Th": 3.69, "Li–Th": 3.78}, "lowest_mixture_of_other_formulas": [{"formula": "Th2N2S", "space_group": "P-3m1", "share_of_atoms": 0.625, "formation_energy_eV_per_atom": -2.272, "structure_is_from": "the Materials Project"}, {"formula": "Li2S", "space_group": "Fm-3m", "share_of_atoms": 0.375, "formation_energy_eV_per_atom": -1.511, "structure_is_from": "the Materials Project"}], "energy_above_that_mixture_meV_per_atom": 34}, "notes_on_the_results": {"notes": ["Through its 4 S, Li shares edges with 4 Li and 4 Th, and corners with 4 Li (Li–S–Li 110°) and 8 Th. Through its 4 N and 4 S, Th shares faces with 4 Th, edges with 4 Li and 4 Th, and corners with 8 Li and 4 Th.", "No moments survive from a start with parallel spins.", "The band gap is indirect, from a point near k = (0.31, 0.31, 0.06) to Γ. The least direct gap lies at Γ. Here k is in the reciprocal axes of the conventional cell."]}, "run_times": {"relaxation_and_ground_state": ["The learned potential PET-MAD, first guess at the structure, which DFT may not use (8 atoms): 13 s on 4 vCPUs (AMD EPYC).", "Our DFT code, r²SCAN single point, 3 runs (8 atoms): from 8 s (75 k-points) to 13 s (294 k-points) on 4 vCPUs (Intel Xeon), summing to 34 s.", "Our DFT code, r²SCAN relaxation (8 atoms, 64 k-points, 8 steps): 14 s on 4 vCPUs (Intel Xeon).", "Our DFT code, r²SCAN single point with band energies, 2 runs (8 atoms, 64 k-points): 8 s (bands at 14 k-points) and 12 s (bands at 64 k-points) on 4 vCPUs (Intel Xeon).", "Our DFT code, r²SCAN+SOC single point with band energies (8 atoms, 75 k-points, bands at 12 k-points): 16 s on 4 vCPUs (Intel Xeon).", "Together these used 6.5 vCPU-minutes."]}}